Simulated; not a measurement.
{"formula": "Ba3WO6", "space_group": "C2/m", "property": "relaxed structure and formation energy", "method": {"name": "r²SCAN", "program": "dft", "known_error": "On oxides and halides in our tests, it missed measured formation enthalpies by 0.07 eV per atom and volumes by 1% on average. Its competing phases and elements may have used any of our builds. Put on one zero, their energies agreed within 0.13 meV per atom in nine of ten, but about one magnetic run in fifty ended in another state."}, "notes": ["A learned potential took the relaxation's first steps, and DFT finished it. No distortion of lower symmetry was looked for, except any that an order of spins or orbitals brings, so the crystal may be unstable against one.", "The values with spin–orbit coupling rest on a further run, with no atom moved. All the others leave it out.", "The hull is built from a list of measured and predicted phases of these elements, in the same method. Most of those were relaxed by a learned potential and then loosely by DFT, which in a few left the potential's cell as it was.", "In our tests the cohesive energies of 22 transition metals missed by 0.4 eV per atom on average, and a compound carries its elements' errors in proportion.", "A label such as Ba1 counts that element's sites, in the structure's order.", "The formation energy is relative to bcc Ba, bcc W and O₂ molecules.", "In a wide-gap oxide of Ti, V, Nb, Ta, Mo or W, the gap in r²SCAN is typically 0 to 15% below the measured edge of absorption, by our tests."], "values": {"formation_energy_eV_per_atom": -2.91, "energy_above_hull_meV_per_atom": 30, "cohesive_energy_eV_per_atom": 6.02, "band_gap_eV": 3.05, "gap_is_direct": false, "least_direct_gap_eV": 3.46, "density_g_per_cm3": 6.78, "volume_Å3_per_atom": 16.95, "magnetic_order": "none", "formation_energy_with_spin_orbit_eV_per_atom": -2.904, "band_gap_with_spin_orbit_eV": 3.03, "least_direct_gap_with_spin_orbit_eV": 3.44, "dimensions_of_bonding": 3, "is_polar": false, "nearest_neighbours_Å": {"W–O": 1.93, "Ba–O": 2.58}, "neighbours": {"Ba1": "6 O (4 at 2.58 and 2 at 2.63 Å) [BaO₆ octahedron, angles 82 to 98°]", "Ba2": "9 O (5 at 2.68 to 2.76 and 4 at 3.15 to 3.39 Å) [3 more O at 3.67 to 3.73 Å]", "W": "6 O at 1.93 Å [WO₆ octahedron]", "O1": "1 W at 1.93 Å and 4 Ba (1 at 2.63, 1 at 2.71 and 2 at 3.15 Å)", "O2": "1 W at 1.93 Å and 4 Ba (3 at 2.58 to 2.76 and 1 at 3.39 Å)"}, "shortest_distances_of_other_pairs_Å": {"Ba–W": 3.7, "Ba–Ba": 3.79}, "lowest_mixture_of_other_formulas": [{"formula": "Ba2WO5", "space_group": "Pnma", "share_of_atoms": 0.8, "formation_energy_eV_per_atom": -2.951, "structure_is_from": "the Materials Project"}, {"formula": "BaO", "space_group": "Fm-3m", "share_of_atoms": 0.2, "formation_energy_eV_per_atom": -2.759, "structure_is_from": "the Materials Project"}], "energy_above_that_mixture_meV_per_atom": 3}, "structure": {"cell": {"a": 10.536, "b": 6.11, "c": 6.317, "beta": 123.55}, "sites": [["Ba", "2a", 0, 0, 0], ["Ba", "4i", 0.2435, 0, 0.7283], ["W", "2d", 0, 0.5, 0.5], ["O", "4i", 0.2951, 0, 0.1988], ["O", "8j", 0.0583, 0.2774, 0.3519]], "relaxed_in": "r²SCAN", "before_relaxation": {"source": "a calculated one from the Alexandria database", "space_group": "C2/m", "cell": {"a": 10.707, "b": 6.225, "c": 6.386, "beta": 123.5}, "sites": [["Ba", "2a", 0, 0, 0], ["Ba", "4i", 0.2438, 0, 0.7266], ["W", "2d", 0, 0.5, 0.5], ["O", "4i", 0.2947, 0, 0.1959], ["O", "8j", 0.059, 0.2775, 0.3513]]}}, "notes_on_the_results": {"notes": ["Through its 6 O, Ba1 shares faces with 2 Ba, edges with 6 Ba, and corners with 6 W. Through its 9 O, Ba2 shares faces with 2 Ba and 2 W, edges with 7 Ba and 1 W, and corners with 6 Ba and 1 W. Through its 6 O, W shares faces with 4 Ba, edges with 2 Ba, and corners with 8 Ba.", "The crystal lies 30 meV per atom above another structure of this formula, one built by analogy with a form of Sr₃WO₆, in space group P1. That structure has a formation energy of −2.940 eV per atom and 16.4 Å³ per atom, and is listed with 60 atoms in its primitive cell. On its own mesh of k-points, that structure's gap is 3.3 eV in r²SCAN.", "No moments survive from a start with parallel spins.", "The band gap is indirect, from the zone-boundary point k = (0, 0, 0.5) to the zone-boundary point k = (1, 0, 0). The least direct gap lies at the zone-boundary point k = (1, 0, 0). Here k is in the reciprocal axes of the conventional cell."]}, "run_times": {"relaxation_and_ground_state": ["The learned potential PET-MAD, first guess at the structure, which DFT may not use (10 atoms): 11 s on 4 vCPUs (AMD EPYC).", "r²SCAN single point, 3 runs (10 atoms): from 3 s (48 k-points) to 9 s (48 k-points, spin-polarised) on 4 vCPUs (AMD EPYC), summing to 19 s.", "r²SCAN relaxation (10 atoms, 48 k-points, 5 steps): 7 s on 4 vCPUs (AMD EPYC).", "r²SCAN single point with band energies, 3 runs (10 atoms, 48 k-points): from 5 s (bands at 9 k-points) to 19 s (bands at 19 k-points) on 4 vCPUs, summing to 33 s.", "r²SCAN+SOC single point with band energies (10 atoms, 48 k-points, bands at 11 k-points): 6 s on 16 vCPUs (AMD EPYC).", "Together these used 6.3 vCPU-minutes."]}}